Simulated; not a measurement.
{"material": "amorphous W₄₀Ni₃₀P₂₀B₁₀", "nominal_atomic_percent": {"B": 10.0, "Ni": 30.0, "P": 20.0, "W": 40.0}, "how_its_cells_were_made": "The learned potential PET-MAD-S 1.6 cooled 6 melts of about 100 atoms (starting temperature 4200 to 4500 K) at 110 to 120 K/ps, with its pressure corrected to DFT's, to 45% of their starting temperature, and then to 300 K in a few ps. VASP, in r²SCAN at one k-point, without spin, then relaxed each glass's atoms and volume at 0 K. So fast a quench leaves more disorder than a real glass has, and the composition may really crystallise or unmix.", "cell": "Number 2 of 6. One cell's values scatter about the glass's.", "atoms_in_the_cell": {"B": 10, "Ni": 30, "P": 20, "W": 40}, "structure": {"method": "A learned potential's quench, relaxed in r²SCAN by VASP.", "cubic_cell_side_angstrom": 10.92, "positions_angstrom": {"B": [[0.83, 9.86, 9.92], [2.41, 7.31, 6.45], [5.39, 8.77, 6.66], [3.85, 8.1, 7.4], [6.11, 6.2, 4.02], [1.44, 8.65, 0.06], [5.56, 0.24, 3.68], [4.06, 5.32, 10.05], [0.09, 0.44, 9.8], [9.01, 0.14, 6.39]], "Ni": [[5.45, 10.58, 5.58], [10.33, 5.1, 10.66], [5.69, 6.13, 0.28], [1.11, 1.95, 8.87], [8.78, 9.12, 5.7], [9.64, 6.82, 1.89], [2.74, 2.62, 5.02], [0.09, 5.75, 3.96], [0.93, 9.89, 3.74], [8.28, 8.49, 8.94], [0.79, 6.86, 0.82], [8.77, 9.32, 0.48], [7.19, 6.3, 9.25], [7.19, 6.81, 2.39], [5.0, 9.95, 2.12], [10.2, 5.65, 6.38], [6.53, 4.75, 5.26], [9.06, 4.07, 4.82], [3.5, 0.15, 3.98], [2.29, 8.57, 2.01], [9.51, 6.25, 8.72], [4.08, 4.23, 6.65], [2.53, 7.14, 4.16], [2.36, 5.61, 2.2], [7.82, 4.81, 7.27], [10.59, 8.21, 9.98], [1.99, 0.23, 7.37], [8.65, 2.92, 1.89], [7.98, 1.46, 10.73], [8.95, 0.49, 1.78]], "P": [[6.05, 3.41, 6.99], [2.08, 3.08, 7.08], [0.86, 6.5, 9.34], [5.13, 8.28, 0.51], [7.26, 9.88, 2.02], [3.72, 0.87, 6.1], [10.19, 0.41, 3.55], [9.66, 3.59, 6.91], [0.76, 10.24, 5.85], [6.71, 3.19, 0.29], [7.74, 2.6, 3.92], [8.41, 10.56, 9.55], [9.52, 7.66, 7.11], [2.58, 10.86, 2.02], [8.75, 7.25, 10.75], [4.02, 8.79, 3.79], [0.51, 7.75, 3.03], [9.03, 4.98, 2.83], [2.93, 0.9, 9.3], [1.72, 4.11, 3.73]], "W": [[0.43, 7.88, 5.58], [3.03, 6.04, 8.24], [6.58, 1.59, 8.64], [3.11, 7.07, 10.92], [4.95, 1.61, 10.7], [7.12, 10.21, 7.41], [0.37, 10.58, 1.02], [3.01, 9.33, 5.82], [3.41, 3.3, 9.12], [4.43, 10.4, 8.07], [10.42, 2.17, 0.11], [1.13, 1.81, 2.88], [4.6, 6.71, 5.81], [0.43, 4.31, 8.42], [10.43, 9.92, 7.82], [1.87, 4.57, 10.76], [4.06, 2.09, 2.56], [8.03, 5.17, 0.55], [7.94, 2.09, 6.34], [6.33, 4.29, 2.6], [4.11, 4.73, 4.0], [9.52, 1.39, 8.37], [4.62, 6.89, 2.48], [0.18, 3.99, 1.9], [6.23, 10.19, 10.52], [5.43, 2.25, 4.77], [6.52, 8.51, 4.36], [5.78, 4.28, 9.19], [1.78, 5.26, 5.9], [2.18, 2.0, 0.51], [2.06, 8.6, 8.6], [9.26, 9.01, 3.16], [8.49, 6.71, 4.64], [7.09, 7.22, 6.85], [7.84, 0.19, 4.39], [4.15, 4.2, 1.04], [3.27, 10.0, 10.77], [5.35, 7.92, 8.96], [8.64, 3.7, 9.35], [6.51, 1.4, 2.02]]}}, "density": {"method": "The volume that VASP's r²SCAN gave after the learned potential's quench.", "known_error": "Against 31 measured amorphous metals it was 3% high on average, and its root-mean-square error in a change was 9%.", "g_per_cm3": 12.6}, "resistivity": {"method": "Calculated by the Kubo–Greenwood formula, in r²SCAN without spin, by our plane-wave PAW DFT code, at 500 eV on a shifted 3×3×3 mesh. The formula's delta function is broadened to a half-width of 0.1 eV at 1/e of its height. The conductivity is averaged over the axes. The structure is VASP's relaxed one, with no thermal motion, so the temperature enters only by the Fermi function. Spin–orbit coupling, localisation beyond the cell, and a real sample's impurities, voids and surfaces are left out.", "known_error": "It narrowly missed our bar on 93 measured amorphous metals with under 40% of Mn, Fe and Co. It was about 10% low on average, and the root-mean-square error of the logarithm was 26% (32% among films), against 53% for one constant. By a split made afterwards, the 71 that are based on transition metals give 21% against 28%, with 83% of clearly different pairs in the right order, where our bar is 85%. All ten that measure over 300 µΩ cm came out at 0.4 to 0.7 of that. Only one of the 93 held nitrogen, and none was a boride or phosphide of an early transition metal.", "cautions": ["Some of these results are doubtful; see the notes after them."], "at_300_k_microohm_cm": 189.0, "at_other_broadenings_microohm_cm": {"0.05 eV": 190.0, "0.2 eV": 184.0, "0.4 eV": 179.0}, "notes_on_the_results": {"cautions": ["In this cell, the program found no broadening at which the conductivity is level at 300 K.", "Among the checked alloys that were calculated at 100 to 200 µΩ cm, one constant did as well as this method (22%), so a small difference from another such alloy may not be real."]}}, "density_of_states": {"method": "Our sums over the same levels, in r²SCAN without spin, by our plane-wave PAW DFT code, each broadened by exp(−x²/s²) with s = 0.15 eV, and counting both spins.", "known_error": "It wasn't checked against measurements. A measured Sommerfeld coefficient is larger than the bare one, by the electrons' coupling to vibrations and spins.", "at_the_fermi_level_per_ev_and_atom": 0.51}, "run_times": ["r²SCAN ground state and Kubo–Greenwood sums in our DFT code (100 atoms): 205 s on 16 vCPUs (AMD EPYC)."]}